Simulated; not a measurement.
{"formula": "Hf3Co8Au", "space_group": "P3m1", "property": "magnetic ground state among collinear orders", "method": {"name": "r²SCAN", "program": "dft", "known_error": "On metals of V to Ni other than oxides and halides in our tests, it told rightly whether a magnet has a net moment or is an antiferromagnet in 82 of 96, made strong magnets' net moments 14% too large on average, and gave moments to 13 of 22 that have no magnetic order. Its competing phases and elements may have used any of our builds. Put on one zero, their energies agreed within 0.13 meV per atom in nine of ten, but about one magnetic run in fifty ended in another state."}, "notes": ["The moments are spins alone, and a site's is that within a sphere whose radius is about 0.4 of its atom's shortest bond.", "A label such as Hf1 counts that element's sites, in the structure's order.", "The values with spin–orbit coupling rest on a further run, with no atom moved and the spins started along c. All the others leave it out.", "Moments that are too large can reverse the polarisation's sign, as they do in iron.", "r²SCAN puts the magnetic metals Cr, Fe and Co too low in energy beside many of their compounds, so one that has been made can seem unstable, most of all where that element is among its competing phases.", "In our tests r²SCAN made most magnetic metals' net moments too large, a few by over half. A weak moment can be several times too large, and even a large one may not be real."], "caution": "Some of these results are doubtful; see the notes after them.", "values": {"magnetic_order": "ferromagnetic", "kind_of_order_is_decided_in_this_method": true, "net_moment_μB_per_formula_unit": 10.53, "magnetisation_T": 0.76, "site_moments_μB": {"Hf1": -0.27, "Hf2": -0.3, "Hf3": -0.32, "Co1": 1.64, "Co2": 1.77, "Co3": 1.56, "Co4": 1.64}, "spin_polarisation_at_fermi_level_percent": -51, "with_spin_orbit": {"sizes_of_spin_moments_μB": {"Hf": 0.29, "Co": {"from": 1.54, "to": 1.76}}, "net_spin_moment_μB_per_formula_unit": 10.45}, "without_it_on_the_same_k_points": {"sizes_of_spin_moments_μB": {"Hf": 0.3, "Co": {"from": 1.54, "to": 1.76}}, "net_spin_moment_μB_per_formula_unit": 10.42}, "list_of_orders": [{"order": "parallel spins", "energy_meV_per_magnetic_atom": 0}, {"order": "spins opposed in all of the Co1–Co3 pairs at 2.41 Å, none of the Co2–Co3 pairs at 2.43 Å and none of the Co2–Co4 pairs at 2.47 Å", "energy_meV_per_magnetic_atom": 10.9}, {"order": "spins opposed in none of the Co1–Co3 pairs at 2.41 Å, all of the Co2–Co3 pairs at 2.43 Å and none of the Co2–Co4 pairs at 2.47 Å", "energy_meV_per_magnetic_atom": 33}]}, "structure": {"cell": {"a": 4.836, "c": 7.964}, "sites": [["Hf", "1a", 0, 0, 0], ["Hf", "1a", 0, 0, 0.3835], ["Hf", "1b", "1/3", "2/3", 0.5323], ["Co", "1c", "2/3", "1/3", 0.4474], ["Co", "1c", "2/3", "1/3", 0.9548], ["Co", "3d", 0.4971, 0.5029, 0.2025], ["Co", "3d", 0.8319, 0.1681, 0.6976], ["Au", "1b", "1/3", "2/3", 0.8936]], "relaxed_in": "r²SCAN", "starting_structure": "a calculated one from the Alexandria database"}, "ground_state": {"method": "r²SCAN", "program": "dft", "energy_above_hull_meV_per_atom": 35}, "notes_on_the_results": {"notes": ["By their coarse meshes of k-points, the list's energies can be several meV off.", "The polarisation is averaged over about 0.1 eV, and is negative since it favours the minority spin.", "The opposed moments on Hf are too small to count in the order's name, and over 0.5 μB they would make it ferrimagnetic.", "This is the lowest state found from 20 collinear starts. The list's distances and energies, per Co, are from rougher runs with fewer k-points, on the structure relaxed from parallel spins. With the two compared states relaxed and with the full k-points, the best other state lies 7.7 meV per Co higher. The list leaves out further states, from +40 up."]}}